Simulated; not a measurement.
{"formula": "NiMn5Br12", "space_group": "C2/m", "property": "effective masses", "method": {"name": "r²SCAN+U+rVV10 without spin–orbit coupling or phonons, as the bare bands' conductivity masses, averaged over each edge's carriers at 300 K", "program": "The DFT code and BoltzTraP2 26.3.1"}, "notes": ["The layers lie in the ab plane.", "A carrier's mass is the harmonic mean over directions.", "The distance to the next band is the least at one k-point, among the states within 0.1 eV of the edge.", "A density-of-states mass is that of one band with both spins which would hold as many carriers.", "Spin–orbit coupling splits a degenerate valence top, and can make the holes' density-of-states mass lighter.", "The moments are held in their order, which a real crystal may have lost at 300 K. Another order, even of nearly the same energy, can halve or double a heavy mass.", "Values are capped at 50 mₑ. A heavier mass is only rough, and the interpolation's noise can make it far too light.", "The calculated cell is nearly 3 copies of a smaller one. That folds the bands, so the next band can be the same one, brought from another wavevector.", "These masses can depend strongly on the U, and with the same U two codes differed by a quarter in one of our tests. Real carriers in such a crystal may hop as small polarons, which are left out.", "The remaining notes are on the crystal's structure and ground state.", "In our tests on five chlorides and bromides, the gap in r²SCAN with a U was up to 1.5 eV too narrow.", "r²SCAN+U+rVV10 can choose the wrong magnetic order, or give one to a crystal that really has none."], "caution": "Some of these results are doubtful; see the notes after them.", "structure": {"cell": {"a": 6.628, "b": 11.48, "c": 12.668, "beta": 100.04}, "sites": [["Ni", "2a", 0, 0, 0], ["Mn", "2d", 0, 0.5, 0.5], ["Mn", "4g", 0, 0.3333, 0], ["Mn", "4h", 0, 0.1669, 0.5], ["Br", "4i", 0.1262, 0, 0.3778], ["Br", "4i", 0.2802, 0, 0.8818], ["Br", "8j", 0.1992, 0.1598, 0.1182], ["Br", "8j", 0.1255, 0.3332, 0.3769]], "relaxed_in": "r²SCAN+U+rVV10 (U = 2.4 eV on Ni and 1.7 eV on Mn)", "starting_structure": "a guess, made by putting other elements into another crystal's structure, and relaxing or resizing it with learned potentials"}, "values": {"electron_mass_mₑ": 36, "electron_masses_by_direction_mₑ": {"along a": 25, "along b": 25, "normal to the ab plane": "over 50"}, "electron_mass_within_layers_mₑ": 25, "electron_density_of_states_mass_mₑ": 15, "effective_density_of_conduction_states_at_300_K_per_cm3": 1.4e+21, "distance_to_the_next_conduction_band_of_its_spin_eV": 0.0, "distance_to_the_conduction_bottom_of_the_other_spin_eV": 1.12, "hole_mass_mₑ": 2.3, "hole_masses_by_direction_mₑ": {"along b": 1.6, "along a": 1.6, "normal to the ab plane": "over 50"}, "hole_mass_within_layers_mₑ": 1.6, "hole_density_of_states_mass_mₑ": 3.1, "effective_density_of_valence_states_at_300_K_per_cm3": 1.4e+20, "distance_to_the_next_valence_band_of_its_spin_eV": 0.0, "distance_to_the_valence_top_of_the_other_spin_eV": 0.26}, "ground_state": {"method": "r²SCAN+U+rVV10", "program": "dft", "energy_above_hull_meV_per_atom": 5, "magnetic_order": "ferrimagnetic", "kind_of_order_is_decided_in_this_method": false}, "notes_on_the_results": {"notes": ["Electrons: 24.7 mₑ along a, 25.0 along b and 320 normal to the ab plane, with a harmonic mean of 35.9. Within the layers the mass runs from 24.7 mₑ along a to 25.0 along b, with a harmonic mean of 24.8. Their density-of-states mass, that of one band with both spins which would hold as many carriers as all their valleys do, is 14.9 mₑ. At the edge's own wavevector, the next band of its spin lies 0.05 eV higher. Among the states within 0.1 eV of the edge, that vertical distance falls to zero. The other spin's edge lies about 1.12 eV higher.", "Holes: 1.56 mₑ along b, 1.56 along a and 250 normal to the ab plane, with a harmonic mean of 2.33. Within the layers the harmonic mean is 1.56. Their density-of-states mass, that of one band with both spins which would hold as many carriers as all their valleys do, is 3.09 mₑ. Two bands of one spin meet at the edge, to within 5 meV. The other spin's edge lies about 0.26 eV lower.", "The remaining notes are on the crystal's structure and ground state.", "The magnetic order is undecided, since the lowest states are too close to rank with confidence."], "on_the_method": {"known_error": "We have no test on magnets or on bands as narrow as its electrons', whose masses depend strongly on the functional and the U, and whose real carriers often hop as small polarons."}}, "run_times": {"this_property": ["r²SCAN+U+rVV10 single point with band energies, 6 runs (18 atoms, 96 k-points, spin-polarised): from 49 s (bands at 2 k-points) to 5.7 min (bands at 320 k-points) on 16 vCPUs, summing to 15 min.", "BoltzTraP2, band interpolation and Boltzmann transport (18 atoms, 11 bands, 560 irreducible k-points): 7 s on 4 vCPUs (Intel Xeon).", "Together these used 4.0 vCPU-hours."]}}